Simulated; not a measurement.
{"formula": "SrCa4(PO4)3F", "space_group": "P6_3", "property": "lattice thermal conductivity", "of": {"temperature_K": 300}, "method": {"name": "the phonons' Boltzmann equation with three-phonon, four-phonon and isotope scattering, and wave-like tunnelling between branches, on forces from r²SCAN", "program": "The DFT code, phono3py 4.13 and FourPhonon 1.3, with our own scripts for the force constants", "known_error": "In our test of r²SCAN near 300 K on 44 crystals that are bonded in three dimensions, it lay typically 13% above single crystals' measured values and 50% above polycrystals', and one in ten was off by a factor of 2."}, "notes": ["Sr and Ca are ordered here on sites with like surroundings, over which a real sample may mix them at random. The conductivity is the ordered model's. Scattering by disorder is left out, so the disordered alloy's may be several times lower, above all where it mixes unlike masses.", "The conductivity is a mean over directions, for the perfect lattice as it is at 0 K, whether or not that survives to this temperature.", "The force constants were fitted to the forces in 48 randomly displaced supercells, with Born charges found by perturbation theory with r²SCAN.", "The strongest bonds set the cubic forces' share, which says little of a loosely held atom.", "The carriers' medians are weighted by the heat that each mode carries, and that of the free path needn't be the product of the other two. These medians follow whichever modes still carry the heat, so more scattering can raise them.", "Branches are counted from the lowest at each wavevector.", "The phonons' mesh has 125 wavevectors, and a listed mode's share of the heat is that of all its equivalent wavevectors together. The modes nearest Γ also stand for the longer waves that the mesh misses, so their shares, and those of the lowest frequencies, depend on the mesh. The four-phonon rates are sampled at random, so the lifetime and share of a mode that is scattered mostly that way can be far off.", "Tunnelling between branches is in the conductivity, and is left out of the shares of the heat and of the medians.", "An element's sites are numbered in the order in which the structure lists them.", "Wavevectors q are in the reciprocal axes of the conventional cell.", "The remaining notes are on the crystal's structure and ground state.", "The gap in r²SCAN is typically 20 to 30% too narrow, by our tests."], "values": {"conductivity_W_per_m_K": 1.5, "conductivity_by_axis_W_per_m_K": {"a": 1.4, "b": 1.4, "c": 1.7}, "isotopically_pure_conductivity_W_per_m_K": 1.5, "conductivity_in_100_nm_grains_W_per_m_K": 1.4, "conductivity_by_axis_within_one_100_nm_grain_W_per_m_K": {"a": 1.3, "b": 1.3, "c": 1.5}, "frequency_below_which_heat_is_carried_in_100_nm_grains_cm-1": {"50%": 65, "90%": 227}, "percent_of_heat_by_the_lowest_three_branches_in_100_nm_grains": 56, "lattice_thermal_diffusivity_mm2_per_s": 0.65, "isochoric_heat_capacity_MJ_per_m3_K": 2.29, "heat_carriers": {"median_free_path_nm": 11, "median_speed_km_per_s": 3.2, "median_lifetime_ps": 3.6, "percent_of_heat_capacity_that_carries_half_the_heat": 0.48}, "frequency_below_which_heat_is_carried_cm-1": {"50%": 60, "90%": 205}, "percent_of_heat_by_frequency_cm-1": {"0 to 50": 40, "50 to 100": 35, "100 to 150": 9, "150 to 200": 7, "200 to 250": 3, "250 to 300": 1, "300 to 350": 3, "over 350": 3}, "percent_of_heat_by_branch": {"1": 16, "2": 38, "3": 5, "4": 9, "5": 1, "6": 4, "7 to 126": 26}, "modes_that_carry_the_most_heat": [{"branch": 2, "at": "q = (1/5, 0, 0)", "equivalent_wavevectors": 6, "frequency_cm-1": 31, "speed_km_per_s": 3.6, "lifetime_ps": 13, "percent_of_heat": 12.0}, {"branch": 2, "at": "q = (1/5, 0, 1/5)", "equivalent_wavevectors": 12, "frequency_cm-1": 48, "speed_km_per_s": 3.6, "lifetime_ps": 6.4, "percent_of_heat": 11.5}, {"branch": 1, "at": "q = (1/5, 0, 1/5)", "equivalent_wavevectors": 12, "frequency_cm-1": 45, "speed_km_per_s": 3.3, "lifetime_ps": 5.5, "percent_of_heat": 8.5}, {"branch": 4, "at": "q = (0, 0, 1/5)", "equivalent_wavevectors": 2, "frequency_cm-1": 67, "speed_km_per_s": 6.6, "lifetime_ps": 5.1, "percent_of_heat": 6.9}, {"branch": 2, "at": "q = (0, 0, 1/5)", "equivalent_wavevectors": 2, "frequency_cm-1": 33, "speed_km_per_s": 3.4, "lifetime_ps": 7.9, "percent_of_heat": 3.0}, {"branch": 6, "at": "q = (1/5, 0, 1/5)", "equivalent_wavevectors": 12, "frequency_cm-1": 86, "speed_km_per_s": 3.5, "lifetime_ps": 1.7, "percent_of_heat": 2.9}, {"branch": 2, "at": "q = (1/5, 1/5, 0)", "equivalent_wavevectors": 6, "frequency_cm-1": 52, "speed_km_per_s": 3.3, "lifetime_ps": 4.3, "percent_of_heat": 2.7}, {"branch": 1, "at": "q = (1/5, 0, 0)", "equivalent_wavevectors": 6, "frequency_cm-1": 28, "speed_km_per_s": 3.2, "lifetime_ps": 3.7, "percent_of_heat": 2.7}], "heat_capacity_weighted_anharmonic_linewidth_percent_of_frequency": 3.5, "cubic_forces_at_classical_thermal_displacements_percent_of_harmonic": 13, "four_phonon_percent_of_heat_carrying_phonons_scattering": 21, "tunnelling_percent_of_conductivity": 43}, "structure": {"cell": {"a": 9.402, "c": 6.987}, "sites": [["Sr", "2b", "1/3", "2/3", -0.0023], ["Ca", "2b", "1/3", "2/3", 0.4977], ["Ca", "6c", 0.0071, 0.2476, 0.2475], ["P", "6c", 0.0278, 0.3927, 0.7497], ["O", "6c", 0.0752, 0.3247, 0.5756], ["O", "6c", 0.0956, 0.3517, 0.9293], ["O", "6c", 0.113, 0.5817, 0.7306], ["O", "6c", 0.1597, 0.6844, 0.2636], ["F", "2a", 0, 0, 0.2686]], "relaxed_in": "r²SCAN", "starting_structure": "a calculated one from the Materials Project"}, "ground_state": {"method": "r²SCAN", "program": "dft", "energy_above_hull_meV_per_atom": 4, "magnetic_order": "none"}, "notes_on_the_results": {"notes": ["The conductivity would be 20% higher without four-phonon scattering, and unchanged in the relaxation-time approximation.", "Our own correction for the longest sound waves, which phono3py's mesh samples poorly, gives 12% of the conductivity.", "The grains' walls are taken to scatter every phonon. The conductivity in grains includes 0.64 W/(m K) of tunnelling, which was calculated again with the walls' scattering added to the modes' widths. The values by axis within one grain include tunnelling.", "Tunnelling isn't calculated again for the mean values without four-phonon scattering and with one isotope of each element, but is held at 0.63 W/(m K).", "By the fitted force constants, the lowest optical mode at Γ is 46 cm⁻¹, with 55% of its kinetic energy on O (30% on O1 and 14% on O3) and 32% on Ca (23% on Ca1); and the lowest mode of the waves that double the cell, at M, is 51 cm⁻¹, with 47% of its kinetic energy on O (27% on O1), 22% on F and 21% on Ca (13% on Ca2). A mode can be low because its atoms are heavy, so these shares needn't show which atom is held most loosely.", "A separate calculation of its harmonic spectrum, by frozen waves, found no imaginary mode at its own wavevectors."]}, "run_times": {"this_property": ["Drawing of randomly displaced supercells: 4 s on 4 vCPUs (AMD EPYC).", "r²SCAN single point, 52 runs: from 9 s (126 atoms, 2 k-points) to 41 s (210 atoms, 4 k-points) on 16 vCPUs, summing to 16 min.", "r²SCAN DFPT permittivity and Born charges with their ground state (42 atoms, 36 k-points, further k-points of its own for the field's response): 36 s on 16 vCPUs (AMD EPYC).", "phono3py and FourPhonon, phonon Boltzmann transport with three-phonon scattering and randomly sampled four-phonon processes, after a fit of force constants to given forces (42 atoms, 125 three-phonon q-points): 8.2 min on 16 vCPUs (Intel Xeon).", "Together these used 6.6 vCPU-hours."]}}